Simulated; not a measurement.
{"formula": "Sc2CrHfS6", "space_group": "R3", "property": "Bader charges", "method": {"name": "r²SCAN, with Bader's analysis of the density", "program": "our DFT code", "known_error": "In our tests on over 100 crystals, our DFT code's and VASP's mean charges of an element differed by 0.01 e in the median, and by about 0.3 e at most, in perchlorates, where our DFT code's match a calculation with all the electrons."}, "notes": ["A Bader charge is not an oxidation state: in a salt it's usually smaller, and in an alloy it also counts how the atoms share the space.", "Our own script averages the atoms' charges, and gives any maximum of the density on a bond between two like atoms of a non-metal or metalloid to those atoms.", "The values leave out spin–orbit coupling.", "The remaining notes are on the crystal's structure and ground state.", "r²SCAN can choose the wrong magnetic order, or give one to a crystal that really has none.", "r²SCAN puts the magnetic metals Cr, Fe and Co too low in energy beside many of their compounds, so this crystal's energy above the hull may be too high."], "caution": "The crystal's structure or ground state is in some doubt; see the notes after the results.", "values": {"mean_charges_e": {"Sc": 1.88, "Cr": 1.3, "Hf": 2.24, "S": -1.22}, "mean_basin_volumes_Å3": {"Sc": 10.2, "Cr": 11.3, "Hf": 12.4, "S": 26.9}}, "structure": {"cell": {"a": 6.374, "c": 17.517}, "sites": [["Sc", "3a", 0, 0, 0], ["Sc", "3a", 0, 0, 0.4992], ["Cr", "3a", 0, 0, 0.1902], ["Hf", "3a", 0, 0, 0.6889], ["S", "9b", 0.0245, 0.3511, 0.262], ["S", "9b", 0.0278, 0.6773, 0.7632]], "relaxed_in": "r²SCAN", "starting_structure": "a calculated one from the Alexandria database"}, "ground_state": {"method": "r²SCAN", "program": "our DFT code", "energy_above_hull_meV_per_atom": 59, "magnetic_order": "antiferromagnetic", "kind_of_order_is_decided_in_this_method": false}, "notes_on_the_results": {"notes": ["The remaining notes are on the crystal's structure and ground state.", "The magnetic order is undecided, since the lowest states are too close to rank with confidence.", "In its magnetic order, a distortion strains the crystal by up to 2.1% and shifts atoms by up to 0.08 Å, which is averaged out in the structure that is given.", "Without a U, the gap in r²SCAN of a compound with moments on an open d shell can be several times too narrow."]}, "run_times": {"this_property": ["Our DFT code, r²SCAN single point with Bader charges (20 atoms, 256 k-points, spin-polarised): 3.8 min on 16 vCPUs (AMD EPYC)."]}}